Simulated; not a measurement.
{"formula": "Li2O2", "space_group": "C2/m", "property": "point defect", "of": {"defect": "S on O's site"}, "method": {"name": "HSE06 supercell at one k-point, with the atoms held where r²SCAN left them after a search in PBEsol, and corrected for its size", "program": "VASP 6.6.1, with our DFT code for the band gap and the permittivities, and pydefect 0.10.1 for the correction", "known_error": "This sort of defect wasn't checked systematically, but donors' levels deeper than 0.1 eV were 0.3 eV from measured ones on average, and anion vacancies' 0.5 eV; it binds localised holes less deeply than our study in r²SCAN, by up to 2 eV in the widest gaps."}, "notes": ["Charges from +2 to −2 were calculated, in a supercell of 96 atoms whose images lie 10.4 Å apart. There, at one mean-value k-point, away from Γ, VASP relaxed 21 defect structures with PBEsol, and then, with r²SCAN, the best at each charge that the defect held. A relaxation stops, often at its first step in the second functional, once it is predicted to gain under 4 meV more in the first or 8 meV in the second, and that gain is counted. One that runs out of steps may have up to 50 meV left. The size correction (after Kumagai and Oba) uses a static permittivity of 4.3 to 10.1 by axis.", "An electron that might trap itself beside it wasn't sought. Only the nearest neighbours are listed, so longer bonds may be left out.", "The remaining notes are on the crystal's structure and ground state.", "The gap in r²SCAN is typically 20 to 30% too narrow, by our tests."], "caution": "Some of these results are doubtful; see the notes after them.", "structure": {"cell": {"a": 5.631, "b": 3.473, "c": 3.885, "beta": 112.48}, "sites": [["Li", "4i", 0.2167, 0, 0.2509], ["O", "4i", 0.1133, 0, 0.6837]], "relaxed_in": "r²SCAN", "starting_structure": "a calculated one from the Alexandria database"}, "values": {"host_band_gap_eV": 4.9, "stable_charges": null, "transition_levels": [{"charges": "+1/0", "above_valence_band_eV": 0.98, "below_conduction_band_eV": 3.93}, {"charges": "0/-1", "above_valence_band_eV": null, "below_conduction_band_eV": null}, {"charges": "-1/-2", "above_valence_band_eV": null, "below_conduction_band_eV": null}]}, "ground_state": {"method": "r²SCAN", "program": "our DFT code", "energy_above_hull_meV_per_atom": 22, "magnetic_order": "none"}, "notes_on_the_results": {"notes": ["VASP then ran HSE06 on four of the defect's structures and on the perfect cell, with the atoms held. Those are the states that were stable in r²SCAN or might become so, and the hybrid hasn't tested any other charge. The valence-band top is the perfect cell's highest level, moved by r²SCAN's step from its k-point to the true top, and the gap of 4.9 eV is HSE06's by our DFT code.", "The study in r²SCAN has these doubts. At a charge of −1, but for the move of the conduction-band bottom to HSE06's, electrons are bound hardly more deeply than in the perfect crystal, if at all, and may lie on the host. So that charge isn't counted. By this method a hole also traps itself in the perfect crystal, by 0.99 eV, so no more than the rest of its depth binds it to the defect. Whether a charge more negative than 0 is stable isn't known, since that turns on an energy that this method can't give. The hybrid ran only on its structures, so a level beside a charge of −1 isn't settled here either.", "As the Fermi level rises through the gap, the defect's charge seems to go from +1 to 0, then −1, then −2. (+1/0) lies 0.98 eV above the valence-band top and 3.93 eV below the conduction-band bottom. (0/−1) isn't settled, and came out 2.52 eV above the valence-band top and 2.38 eV below the conduction-band bottom. (−1/−2) isn't settled, and came out 2.62 eV above the valence-band top and 2.29 eV below the conduction-band bottom.", "Counting from the valence-band top, the study from r²SCAN's energies, in the same gap, has (+1/0) at 1.88 eV; (0/−1) at 2.25 eV; (−1/−2) at 2.75 eV. That study's energy at a charge of +1 isn't plain r²SCAN's, whose self-interaction tends to spread a carrier. The trapped hole's energy is taken from its orbital, as calculated in the same structure without that carrier. Not all of that study's levels are settled.", "At a charge of 0, it has 3 O at 1.52 Å, where O had 1 O at 1.51 Å, and lies 0.8 Å off the site, and one O atom has moved 2.2 Å towards the defect's site. At a charge of −1, with one unpaired electron and 92% of the atoms' spin on two O, it has 3 O at 1.52 Å, where O had 1 O at 1.51 Å, and lies 0.8 Å off the site, and one O atom has moved 2.2 Å towards the defect's site. At a charge of +1, with one unpaired electron and 89% of the atoms' spin on two O, it has 3 O at 1.52 to 1.56 Å, where O had 1 O at 1.51 Å, and lies 1.5 Å off the site, and one O atom has moved 2.9 Å towards the defect's site. At a charge of −2, it has 3 O at 1.49 to 1.52 Å, where O had 1 O at 1.51 Å, and lies 0.6 Å off the site, and 2 O atoms have moved 1.6 to 2.1 Å towards the defect's site.", "At a charge of +1, HSE06 leaves a force of 1.3 eV/Å, net of any in the perfect cell, on an atom, so that state might gain up to some tenths of an eV by relaxing. With self-interaction taken out, the study in r²SCAN traps a hole 1.88 eV from the valence-band top, at a charge of +1. Methods can differ by half an eV or more on such a carrier, even on one structure.", "At a charge of −2 at least one starting structure didn't settle, or rearranged the whole cell, and is left out.", "HSE06 often makes so wide a gap too narrow, by a few tenths of an eV or, in the widest, by over 2 eV, so levels may lie further from one edge or both than is given, and one just inside the true gap may be missed.", "The remaining notes are on the crystal's structure and ground state.", "The crystal lies 22 meV per atom above another structure of this formula, one from the Materials Project in space group P6_3/mmc."]}, "run_times": {"this_property": ["Our DFT code, r²SCAN single point (4 atoms, 245 k-points): 5 s on 4 vCPUs (AMD EPYC).", "Our DFT code, HSE06 single point with band energies (4 atoms, 144 k-points, bands at 2 k-points): 8 s on 16 vCPUs (AMD EPYC).", "Our DFT code, r²SCAN single point with band energies (4 atoms, 567 k-points, bands at 4 k-points): 6 s on 4 vCPUs (AMD EPYC).", "Our DFT code, r²SCAN DFPT Γ-point phonons, permittivity and Born charges with their ground state (4 atoms, 245 k-points, further k-points of its own for the field's response): 15 s on 4 vCPUs (AMD EPYC).", "pydefect, finite-size charge corrections, 28 runs: 2 to 4 s each on 4 vCPUs, summing to 74 s.", "Its runs, timed or not, include those on the perfect crystal, and the semilocal search for the defect's structures."]}}